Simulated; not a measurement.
{"formula": "La3TiO6", "space_group": "Cmc2_1", "property": "relaxed structure and formation energy", "method": {"name": "r²SCAN+U (U = 1.4 eV on Ti)", "program": "dft", "known_error": "On oxides and halides with a U in our tests, it missed measured formation enthalpies by 0.03 eV per atom and volumes by 1% on average. Its competing phases and elements may have used one too. Put on one zero, their energies agreed within 0.13 meV per atom in nine of ten, but about one magnetic run in fifty ended in another state."}, "notes": ["The hull is built from a list of measured and predicted phases of these elements, in the same method. Most of those were relaxed by a learned potential and then loosely by DFT, which in a few left the potential's cell as it was.", "The energies of the metals with a U, and of O₂, F₂ and Cl₂, each have a shift that is fitted to measured formation enthalpies.", "A label such as La1 counts that element's sites, in the structure's order.", "The formation energy is relative to double hcp La, Ti's fitted energy and O₂'s fitted energy.", "Our list of phases has no other structure of this formula, so none was compared.", "In our tests on six oxides and oxyhalides of Ti or V with one d electron, the gap in r²SCAN with a U was 0.1 to 0.7 eV too narrow in three, but about 0.8 too wide in the three whose measured gaps are only 0.1 to 0.2 eV.", "r²SCAN+U can choose the wrong magnetic order, or give one to a crystal that really has none.", "A U can give moments to a compound with one d electron that really has none, as it does the metal SrVO₃, and VO₂, whose ions really pair."], "caution": "Some of these results are doubtful; see the notes after them.", "values": {"formation_energy_eV_per_atom": -3.599, "energy_above_hull_meV_per_atom": 75, "band_gap_eV": 0.96, "gap_is_direct": false, "least_direct_gap_eV": 0.97, "density_g_per_cm3": 5.76, "volume_Å3_per_atom": 16.15, "magnetic_order": "ferromagnetic", "kind_of_order_is_decided_in_this_method": false, "net_moment_μB_per_formula_unit": 1.0, "dimensions_of_bonding": 3, "is_polar": true, "nearest_neighbours_Å": {"Ti–O": 1.92, "La–O": 2.36}, "neighbours": {"La1": "7 O at 2.42 to 2.68 Å", "La2": "7 O (6 at 2.36 to 2.58 and 1 at 2.90 Å)", "Ti": "4 O (1 at 1.92, 2 at 1.93 and 1 at 1.95 Å) [TiO₄, with angles of 95, 102, 115 and 130°]", "O1 and O3": "1 Ti at 1.92 to 1.93 Å and 3 La at 2.43 to 2.68 Å", "O2": "1 Ti at 1.95 Å and 4 La (2 at 2.58 and 2 at 2.90 Å)", "O4": "4 La at 2.36 to 2.43 Å"}, "shortest_distances_of_other_pairs_Å": {"La–Ti": 3.4, "La–La": 3.7}, "lowest_mixture_of_other_formulas": [{"formula": "La2O3", "space_group": "P-3m1", "share_of_atoms": 0.5, "formation_energy_eV_per_atom": -3.771, "structure_is_from": "the Materials Project"}, {"formula": "LaTiO3", "space_group": "Pnma", "share_of_atoms": 0.5, "formation_energy_eV_per_atom": -3.576, "structure_is_from": "the Materials Project"}], "energy_above_that_mixture_meV_per_atom": 75}, "structure": {"cell": {"a": 9.491, "b": 11.822, "c": 5.757}, "sites": [["La", "4a", 0, 0.1045, 0], ["La", "8b", 0.1947, 0.3925, 0.0385], ["Ti", "4a", 0, 0.308, 0.5735], ["O", "4a", 0, 0.2818, 0.2435], ["O", "4a", 0, 0.4488, 0.7486], ["O", "8b", 0.1579, 0.2435, 0.7395], ["O", "8b", 0.1586, 0.0115, 0.2719]], "relaxed_in": "r²SCAN+U (U = 1.4 eV on Ti)", "before_relaxation": {"source": "a calculated one from the Alexandria database", "space_group": "Cmc2_1", "cell": {"a": 9.499, "b": 11.759, "c": 5.8}, "sites": [["La", "4a", 0, 0.1036, 0], ["La", "8b", 0.1907, 0.3991, 0.0359], ["Ti", "4a", 0, 0.3108, 0.5697], ["O", "4a", 0, 0.2826, 0.2515], ["O", "4a", 0, 0.4622, 0.6939], ["O", "8b", 0.1475, 0.2434, 0.7297], ["O", "8b", 0.1564, 0.0118, 0.2705]]}}, "notes_on_the_results": {"notes": ["A learned potential took the relaxation's first steps, and DFT finished it. Its relaxation looked for no distortion of lower symmetry, except any that an order of spins or orbitals brings. A separate calculation of its harmonic phonons, in the same method, gave an imaginary mode. That may mean that the crystal would distort at 0 K, but in a metal or a magnet it can also be only an error of that calculation. These values are for the structure as given.", "Through its 7 O, La1 shares edges with 8 La and 1 Ti, and corners with 2 La and 1 Ti. Through its 7 O, La2 shares a face with 1 La, edges with 5 La and 1 Ti, and corners with 5 La and 3 Ti. Through its 4 O, Ti shares edges with 3 La, and corners with 7 La.", "The magnetic order is undecided, since the lowest states are too close to rank with confidence.", "The gap depends on the order: in r²SCAN+U and on the same k-points, another state, with opposed spins and no net moment, has a gap that is 0.06 eV wider.", "Occupations of the d shells' natural orbitals, out of 1 for each spin, with U = 1.4 eV on Ti: Ti, majority 0.92, 0.23, 0.19, 0.18, 0.13 and minority 0.20, 0.18, 0.17, 0.12, 0.09.", "The electrons with a U may settle in several states, and this is the lowest that a search found in this cell.", "The band gap is indirect, from a point near k = (0, 0, 0.37) to Γ. Both edges of the gap belong to the majority spin. The least direct gap within one spin lies at Γ. Here k is in the reciprocal axes of the conventional cell."]}, "run_times": {"relaxation_and_ground_state": ["The learned potential PET-MAD, first guess at the structure, which DFT may not use (20 atoms): 13 s on 4 vCPUs (AMD EPYC).", "r²SCAN+U single point, 10 runs (spin-polarised): from 8 s (20 atoms, 32 k-points) to 86 s (40 atoms, 64 k-points) on 16 vCPUs, summing to 5.6 min.", "r²SCAN+U single point, 8 runs (20 atoms): from 11 s (16 k-points, spin-polarised, light settings) to 5.9 min (128 k-points, spin-polarised) on 4 vCPUs, summing to 13 min.", "r²SCAN+U search for the lowest filling of the orbitals, 2 runs (20 atoms, 8 k-points, spin-polarised, light settings): 43 s to 4.4 min each on 4 vCPUs.", "r²SCAN+U relaxation, 3 runs (20 atoms): from 45 s (120 k-points, 2 steps) to 2.9 min (54 k-points, spin-polarised, 9 steps) on 4 vCPUs (Intel Xeon), summing to 5.2 min.", "r²SCAN+U single point with band energies (20 atoms, 128 k-points, bands at 92 k-points, spin-polarised): 44 s on 16 vCPUs (AMD EPYC).", "r²SCAN+U single point with band energies (20 atoms, 128 k-points, bands at 11 k-points, spin-polarised): 64 s on 4 vCPUs (AMD EPYC 9R45).", "Together these used 3.3 vCPU-hours."]}}